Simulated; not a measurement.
{"material": "Mo on BAs(110)", "family": "semiconductors under one contact", "design": {"semiconductor": "BAs", "face": "(110)", "contact": "Mo"}, "name": "Mo on BAs(110)", "semiconductor": "BAs", "semiconductor_face": "(110)", "contact": "Mo", "contact_structure": "bcc", "contact_space_group": "Im-3m", "spin": "none, so any magnetic order is left out", "terminating_element": null, "segregated_element": null, "method": "Periodic cells of alternating semiconductor and contact, each with two interfaces and its own orientation of the contact, which takes the strain. The learned potential PET-MAD chose each cell's endings and arrangement. Our DFT code then relaxed all but the semiconductor's middle in r²SCAN (PAW, 480 eV). A barrier joins r²SCAN's Fermi level to the bulk's HSE06 band edges through the electrostatic potential in that middle, with spin–orbit coupling in the valence edge. It and the interface energy are means of the cell's two interfaces. The interface energy is against the bulk semiconductor and the strained contact, whose strain energy is the learned potential's, at the chemical potentials given, which are in the middle of any range that is left free, and against the pure element for any added atoms. That with no reservoir has each cell at the potentials that favour it least, of those that the two crystals allow. A relaxation has settled once its forces are under 0.12 eV/Å and the next step promises under 0.03 eV, or once they are under 0.35 eV/Å and two steps have gained under 0.03 eV.", "check_against_measurements": {"summary": "The calculated electron barriers were compared with 84 published values, for cleanly laid metals and a few silicides on 16 semiconductors, and their difference between two semiconductors under one contact was 0.42 eV off (root mean square), or 0.38 eV without two partly finished cases. Diamond, SiC, GaN and ZnO were then set aside, as their barriers had been 0.6 to 1.2 eV off in separate checks of changing the contact, and on the other eleven it was 0.30 eV off, against 0.58 eV for predicting none, with barriers that were 0.16 eV too low on average, and nearly 0.4 eV on ZnS, ZnTe and CdTe. The difference between two contacts on one III–V crystal was worse than predicting none, and so was that between two nitrides or other such compounds on Si or Ge. On Ge, counting a later comparison, six of the seven contacts that were calculated under 0.35 eV measure 0.49 to 0.60. The ordered alloys, InAs, GaSb, AlSb, AlP, BP, BAs, BeTe, CdSe, the polar faces of CdS, compound contacts on any of these but Si and Ge, hole barriers, interface energies and the effect of changing the face are unchecked.", "properties": {"electron barrier": {"bar": "missed, with an error in a change of 0.42 eV, against a bar of 0.40 and 1.50 for predicting no change, once two partly finished cases are counted", "least_change_taken_as_resolved": "0.45 eV"}}, "failed": {"a barrier's change between two contacts on one III–V crystal": "an error in a change of 0.22 eV, against a bar of 0.40 and 0.17 for predicting no change", "a barrier's change between two nitrides or other such compounds on Si or Ge": "an error in a change of 0.36 eV, against a bar of 0.40 and 0.26 for predicting no change"}}, "notes": ["arsenic's chemical potential is against its layers as r²SCAN relaxed them, which lie much further apart than in grey arsenic", "every interface is clean and at 0 K; the search lets the outer 3 to 4 Å of each crystal mix, which for a reactive metal can take up most or all of the contact, as that may be only 11 Å thick", "the search is short and can miss the lowest arrangement, and the barriers have no image lowering or band bending", "the k-mesh is shifted to leave out the zone's centre, so states at a band's very edge aren't sampled; a negative barrier means that the Fermi level lies in the band, and its size is rough", "VASP supplied the band edges' small steps from the k-mesh to the true extrema, and the spin–orbit shift"], "caution": "Some of these results are doubtful; see the notes after them.", "electron_barrier_eV": 1.37, "hole_barrier_eV": 0.4, "hse06_band_gap_eV": 1.76, "interface_energy_J_per_m2": 1.84, "interface_energy_with_no_reservoir_J_per_m2": 1.88, "values_are": "means over the cells", "cells_without_a_result": 0, "barrier_standard_error_eV": 0.1, "barrier_standard_error_is": "from the 0.14 eV by which such a contact's cells usually scatter", "chemical_potentials_against_the_elements_eV": {"B": -0.1, "As": -0.1, "Mo": 0.0}, "cells": [{"contact_face": "(110)", "contact_strains_percent": [1.3, 1.3], "area_angstrom2": 64.8, "formula": "As57B54Mo53", "electron_barrier_eV": 1.45, "hole_barrier_eV": 0.31, "interface_energy_J_per_m2": 1.7, "k_mesh": [4, 4, 1], "largest_force_eV_per_angstrom": 0.069, "relaxation_settled": true, "thickest_mixed_layer_angstrom": 0.4, "contact_atoms": 53, "contact_atoms_over_3.6_angstrom_from_the_semiconductors": 32, "structure_from_the_learned_potential": {"lattice_angstrom": [[6.769, 4.786, 0.0], [-6.769, 4.786, 0.0], [-0.549, -0.856, 37.058]], "species": ["Mo", "Mo", "Mo", "Mo", "Mo", "Mo", "Mo", "Mo", "Mo", "Mo", "Mo", "Mo", "Mo", "Mo", "Mo", "Mo", "Mo", "Mo", "B", "As", "B", "As", "B", "As", "As", "As", "As", "As", "B", "B", "B", "As", "B", "B", "B", "As", "B", "As", "As", "As", "B", "B", "As", "B", "As", "B", "As", "B", "As", "B", "As", "B", "As", "B", "As", "B", "As", "B", "As", "B", "As", "B", "As", "B", "As", "B", "As", "B", "As", "B", "As", "B", "As", "B", "As", "B", "As", "B", "As", "B", "As", "B", "As", "B", "As", "B", "As", "B", "As", "B", "As", "B", "As", "B", "As", "B", "As", "B", "As", "As", "B", "B", "As", "B", "As", "As", "B", "As", "As", "B", "As", "B", "B", "B", "B", "As", "B", "B", "As", "As", "As", "As", "As", "As", "B", "B", "As", "B", "Mo", "Mo", "Mo", "Mo", "Mo", "Mo", "Mo", "As", "Mo", "Mo", "Mo", "Mo", "Mo", "Mo", "Mo", "Mo", "Mo", "Mo", "Mo", "Mo", "Mo", "Mo", "Mo", "Mo", "Mo", "Mo", "Mo", "Mo", "Mo", "Mo", "Mo", "Mo", "Mo", "Mo", "Mo", "Mo"], "cartesian_positions_angstrom": [[-4.734, 4.166, -14.37], [-1.752, 5.237, -14.36], [0.462, 3.636, -14.367], [1.252, 6.268, -14.343], [2.735, 2.089, -14.329], [-2.544, 2.538, -14.317], [-0.228, 1.022, -14.299], [3.542, 4.713, -14.298], [-0.988, 7.886, -14.298], [-3.271, 4.841, -12.319], [0.647, 8.445, -12.298], [1.95, 4.136, -12.181], [1.293, 1.545, -12.142], [-0.22, 5.742, -12.085], [-1.12, 3.085, -12.065], [-2.425, 7.315, -12.056], [5.062, 5.258, -12.005], [2.701, 6.793, -12.001], [0.812, 6.852, -10.38], [3.46, 4.159, -10.288], [-1.913, 1.999, -10.276], [0.353, 3.821, -10.254], [-0.982, 6.764, -10.223], [-3.128, 3.61, -10.196], [-0.301, 8.704, -10.055], [1.712, 1.232, -8.614], [1.606, 6.069, -8.49], [-1.622, 5.913, -8.476], [-3.36, 4.778, -8.468], [3.361, 4.895, -8.401], [0.062, 4.714, -8.361], [-1.697, 1.272, -8.368], [-0.005, 0.1, -8.324], [1.716, 2.339, -6.809], [-1.676, 7.176, -6.801], [3.372, 3.576, -6.801], [1.674, 7.227, -6.776], [-3.39, 3.619, -6.76], [-0.009, 8.401, -6.733], [0.038, 3.538, -6.729], [-1.704, 2.445, -6.715], [-3.386, 4.794, -5.068], [1.697, 5.989, -5.094], [-0.002, 0.01, -5.054], [-1.687, 5.985, -5.089], [0.015, 4.784, -5.077], [-1.701, 1.197, -5.065], [3.382, 4.773, -5.091], [-5.067, 5.981, -5.082], [-1.692, 7.18, -3.384], [-3.384, 3.59, -3.384], [1.692, 2.393, -3.384], [0.0, 8.376, -3.384], [1.692, 7.18, -3.384], [0.0, 3.59, -3.384], [-1.692, 2.393, -3.384], [3.384, 3.59, -3.384], [-6.769, 4.786, -1.692], [-1.692, 5.983, -1.692], [3.384, 4.786, -1.692], [-5.077, 5.983, -1.692], [-3.384, 4.786, -1.692], [1.692, 5.983, -1.692], [0.0, 4.786, -1.692], [-1.692, 1.197, -1.692], [1.692, 2.393, 0.0], [0.0, 8.376, 0.0], [-1.692, 2.393, 0.0], [3.384, 3.59, 0.0], [-1.692, 7.18, 0.0], [-3.384, 3.59, 0.0], [1.692, 7.18, 0.0], [0.0, 3.59, 0.0], [3.384, 4.786, 1.692], [-5.077, 5.983, 1.692], [0.0, 4.786, 1.692], [-1.692, 1.197, 1.692], [-6.769, 4.786, 1.692], [-1.692, 5.983, 1.692], [-3.384, 4.786, 1.692], [1.692, 5.983, 1.692], [-1.692, 2.393, 3.384], [3.384, 3.59, 3.384], [1.692, 7.18, 3.384], [0.0, 3.59, 3.384], [1.692, 2.393, 3.384], [0.0, 8.376, 3.384], [-1.692, 7.18, 3.384], [-3.384, 3.59, 3.384], [-0.004, 4.786, 5.072], [-1.698, 1.197, 5.082], [-3.384, 4.785, 5.085], [1.691, 5.986, 5.072], [3.382, 4.784, 5.075], [-5.08, 5.982, 5.069], [-0.003, -0.002, 5.083], [-1.692, 5.984, 5.077], [1.686, 2.396, 6.747], [-0.012, 3.587, 6.76], [3.387, 3.583, 6.759], [-1.698, 7.181, 6.766], [1.697, 7.174, 6.769], [-0.002, 8.375, 6.783], [-1.699, 2.381, 6.785], [-3.386, 3.592, 6.791], [1.717, 5.927, 8.419], [-0.022, 4.822, 8.422], [1.677, 1.214, 8.431], [-1.701, 6.005, 8.463], [3.397, 4.723, 8.471], [5.053, 5.961, 8.486], [-3.405, 4.827, 8.477], [-6.765, 4.782, 8.493], [1.686, 2.487, 10.026], [1.733, 7.12, 10.046], [-0.021, 3.635, 10.078], [-1.73, 2.462, 10.116], [-1.681, 7.174, 10.167], [0.055, 8.315, 10.172], [-3.471, 3.663, 10.194], [3.388, 3.652, 10.256], [1.409, 1.501, 11.758], [-1.44, 5.994, 11.92], [1.986, 6.264, 11.914], [-6.062, 4.364, 11.927], [-0.24, 4.366, 11.986], [-1.639, 1.674, 12.005], [-4.256, 4.454, 12.082], [-0.028, 2.83, 13.728], [-2.364, 4.353, 13.719], [0.575, 5.456, 13.762], [1.494, 8.108, 13.786], [6.089, 4.883, 13.809], [3.594, 6.404, 13.889], [-4.412, 6.027, 14.027], [2.972, 3.832, 14.022], [-1.519, 7.183, 14.078], [-1.541, 2.259, 16.008], [0.736, 0.658, 16.017], [-0.834, 4.876, 16.046], [-3.799, 3.812, 16.041], [2.168, 5.961, 16.087], [-0.029, 7.568, 16.089], [1.431, 3.349, 16.085], [-3.022, 6.512, 16.117], [4.484, 4.428, 16.117], [-1.533, 7.044, 18.294], [5.976, 4.927, 18.284], [0.702, 5.445, 18.283], [1.477, 8.11, 18.278], [-4.553, 5.974, 18.294], [2.959, 3.852, 18.29], [3.714, 6.512, 18.285], [-2.289, 4.37, 18.26], [-0.047, 2.772, 18.273], [-0.045, 7.578, 20.497], [0.707, 0.658, 20.513], [2.221, 5.966, 20.512], [-3.792, 3.859, 20.507], [-3.053, 6.516, 20.505], [4.472, 4.372, 20.52], [-1.558, 2.248, 20.506], [-0.788, 4.918, 20.5], [1.458, 3.319, 20.506]]}, "structure_relaxed_in_r2scan": {"lattice_angstrom": [[6.769, 4.786, 0.0], [-6.769, 4.786, 0.0], [-0.545, -0.843, 36.987]], "species": ["Mo", "Mo", "Mo", "Mo", "Mo", "Mo", "Mo", "Mo", "Mo", "Mo", "Mo", "Mo", "Mo", "Mo", "Mo", "Mo", "Mo", "Mo", "B", "As", "B", "As", "B", "As", "As", "As", "As", "As", "B", "B", "B", "As", "B", "B", "B", "As", "B", "As", "As", "As", "B", "B", "As", "B", "As", "B", "As", "B", "As", "B", "As", "B", "As", "B", "As", "B", "As", "B", "As", "B", "As", "B", "As", "B", "As", "B", "As", "B", "As", "B", "As", "B", "As", "B", "As", "B", "As", "B", "As", "B", "As", "B", "As", "B", "As", "B", "As", "B", "As", "B", "As", "B", "As", "B", "As", "B", "As", "B", "As", "As", "B", "B", "As", "B", "As", "As", "B", "As", "As", "B", "As", "B", "B", "B", "B", "As", "B", "B", "As", "As", "As", "As", "As", "As", "B", "B", "As", "B", "Mo", "Mo", "Mo", "Mo", "Mo", "Mo", "Mo", "As", "Mo", "Mo", "Mo", "Mo", "Mo", "Mo", "Mo", "Mo", "Mo", "Mo", "Mo", "Mo", "Mo", "Mo", "Mo", "Mo", "Mo", "Mo", "Mo", "Mo", "Mo", "Mo", "Mo", "Mo", "Mo", "Mo", "Mo", "Mo"], "cartesian_positions_angstrom": [[-4.744, 4.15, -14.366], [-1.754, 5.229, -14.349], [0.469, 3.629, -14.364], [1.244, 6.254, -14.331], [2.723, 2.074, -14.33], [-2.544, 2.537, -14.324], [-0.227, 0.994, -14.302], [3.531, 4.684, -14.297], [-1.0, 7.884, -14.286], [-3.271, 4.817, -12.337], [0.649, 8.446, -12.291], [1.937, 4.126, -12.193], [1.288, 1.525, -12.139], [-0.222, 5.717, -12.08], [-1.114, 3.054, -12.097], [-2.413, 7.294, -12.008], [5.028, 5.255, -12.031], [2.718, 6.766, -11.993], [0.826, 6.843, -10.4], [3.446, 4.108, -10.268], [-1.967, 1.972, -10.297], [0.355, 3.756, -10.242], [-0.98, 6.764, -10.232], [-3.127, 3.639, -10.188], [-0.315, 8.715, -10.07], [1.71, 1.235, -8.617], [1.611, 6.058, -8.484], [-1.613, 5.907, -8.468], [-3.364, 4.777, -8.452], [3.355, 4.89, -8.391], [0.065, 4.71, -8.367], [-1.715, 1.267, -8.374], [-0.018, 0.103, -8.331], [1.715, 2.335, -6.804], [-1.68, 7.175, -6.796], [3.368, 3.573, -6.791], [1.674, 7.227, -6.77], [-3.388, 3.616, -6.75], [-0.015, 8.399, -6.737], [0.04, 3.536, -6.728], [-1.702, 2.442, -6.716], [-3.386, 4.794, -5.063], [1.694, 5.987, -5.089], [-0.003, 0.01, -5.055], [-1.691, 5.984, -5.085], [0.012, 4.786, -5.076], [-1.699, 1.195, -5.064], [3.383, 4.777, -5.087], [-5.068, 5.977, -5.079], [-1.692, 7.18, -3.384], [-3.384, 3.59, -3.384], [1.692, 2.393, -3.384], [0.0, 8.376, -3.384], [1.692, 7.18, -3.384], [0.0, 3.59, -3.384], [-1.692, 2.393, -3.384], [3.384, 3.59, -3.384], [-6.769, 4.786, -1.692], [-1.692, 5.983, -1.692], [3.384, 4.786, -1.692], [-5.077, 5.983, -1.692], [-3.384, 4.786, -1.692], [1.692, 5.983, -1.692], [0.0, 4.786, -1.692], [-1.692, 1.197, -1.692], [1.692, 2.393, 0.0], [0.0, 8.376, 0.0], [-1.692, 2.393, 0.0], [3.384, 3.59, 0.0], [-1.692, 7.18, 0.0], [-3.384, 3.59, 0.0], [1.692, 7.18, 0.0], [0.0, 3.59, 0.0], [3.384, 4.786, 1.692], [-5.077, 5.983, 1.692], [0.0, 4.786, 1.692], [-1.692, 1.197, 1.692], [-6.769, 4.786, 1.692], [-1.692, 5.983, 1.692], [-3.384, 4.786, 1.692], [1.692, 5.983, 1.692], [-1.692, 2.393, 3.384], [3.384, 3.59, 3.384], [1.692, 7.18, 3.384], [0.0, 3.59, 3.384], [1.692, 2.393, 3.384], [0.0, 8.376, 3.384], [-1.692, 7.18, 3.384], [-3.384, 3.59, 3.384], [-0.0, 4.789, 5.07], [-1.694, 1.196, 5.08], [-3.383, 4.788, 5.082], [1.695, 5.985, 5.072], [3.385, 4.786, 5.074], [-5.078, 5.982, 5.071], [0.0, -0.001, 5.082], [-1.689, 5.983, 5.074], [1.689, 2.4, 6.747], [-0.006, 3.591, 6.757], [3.392, 3.582, 6.76], [-1.692, 7.186, 6.758], [1.702, 7.178, 6.768], [0.003, 8.377, 6.782], [-1.692, 2.387, 6.779], [-3.382, 3.594, 6.786], [1.73, 5.929, 8.42], [-0.012, 4.829, 8.418], [1.683, 1.22, 8.438], [-1.696, 6.01, 8.456], [3.409, 4.724, 8.47], [5.058, 5.965, 8.477], [-3.398, 4.831, 8.471], [-6.759, 4.787, 8.491], [1.692, 2.499, 10.038], [1.746, 7.115, 10.059], [-0.025, 3.637, 10.077], [-1.723, 2.468, 10.104], [-1.675, 7.181, 10.157], [0.072, 8.309, 10.166], [-3.46, 3.659, 10.191], [3.402, 3.672, 10.281], [1.367, 1.513, 11.768], [-1.44, 6.004, 11.894], [2.016, 6.166, 11.901], [-6.064, 4.375, 11.935], [-0.262, 4.337, 11.996], [-1.633, 1.634, 11.978], [-4.244, 4.425, 12.118], [-0.091, 2.824, 13.737], [-2.374, 4.338, 13.696], [0.56, 5.453, 13.771], [1.496, 8.088, 13.781], [6.054, 4.845, 13.773], [3.609, 6.42, 13.91], [-4.46, 6.016, 14.02], [3.007, 3.812, 14.051], [-1.501, 7.164, 14.074], [-1.546, 2.265, 16.013], [0.706, 0.655, 16.012], [-0.831, 4.892, 16.042], [-3.81, 3.824, 16.037], [2.188, 5.954, 16.078], [-0.022, 7.566, 16.096], [1.424, 3.325, 16.095], [-3.037, 6.509, 16.086], [4.485, 4.445, 16.132], [-1.531, 7.058, 18.274], [5.968, 4.923, 18.265], [0.703, 5.445, 18.269], [1.471, 8.107, 18.25], [-4.561, 5.975, 18.273], [2.956, 3.837, 18.264], [3.706, 6.506, 18.269], [-2.294, 4.381, 18.224], [-0.062, 2.773, 18.256], [-0.054, 7.572, 20.444], [0.717, 0.66, 20.47], [2.22, 5.961, 20.469], [-3.802, 3.858, 20.452], [-3.053, 6.509, 20.457], [4.471, 4.384, 20.476], [-1.553, 2.254, 20.461], [-0.796, 4.924, 20.46], [1.452, 3.312, 20.457]]}}, {"contact_face": "(110)", "contact_strains_percent": [1.3, 1.3], "area_angstrom2": 64.8, "formula": "As60B58Mo56", "electron_barrier_eV": 1.28, "hole_barrier_eV": 0.48, "interface_energy_J_per_m2": 1.99, "k_mesh": [4, 4, 1], "largest_force_eV_per_angstrom": 0.044, "relaxation_settled": true, "thickest_mixed_layer_angstrom": 0.5, "contact_atoms": 56, "contact_atoms_over_3.6_angstrom_from_the_semiconductors": 36, "structure_from_the_learned_potential": {"lattice_angstrom": [[6.769, 4.786, 0.0], [-6.769, 4.786, 0.0], [2.246, 3.195, 39.209]], "species": ["Mo", "Mo", "Mo", "Mo", "Mo", "Mo", "Mo", "Mo", "Mo", "Mo", "Mo", "Mo", "Mo", "Mo", "Mo", "Mo", "Mo", "Mo", "B", "As", "Mo", "As", "B", "As", "B", "As", "As", "As", "B", "B", "B", "As", "As", "B", "As", "B", "B", "As", "As", "B", "B", "As", "B", "B", "As", "As", "B", "B", "As", "As", "B", "As", "B", "As", "B", "As", "B", "As", "B", "As", "B", "As", "B", "As", "B", "As", "B", "As", "B", "As", "B", "As", "B", "As", "B", "As", "B", "As", "B", "As", "B", "As", "B", "As", "B", "As", "B", "As", "B", "As", "B", "As", "B", "As", "B", "As", "B", "As", "B", "As", "B", "As", "B", "As", "B", "As", "As", "As", "B", "B", "As", "As", "B", "B", "As", "B", "B", "As", "As", "B", "B", "As", "B", "As", "As", "B", "B", "B", "As", "As", "As", "B", "As", "B", "As", "Mo", "As", "B", "Mo", "Mo", "Mo", "Mo", "Mo", "Mo", "Mo", "Mo", "Mo", "Mo", "Mo", "Mo", "Mo", "Mo", "Mo", "Mo", "Mo", "Mo", "Mo", "Mo", "Mo", "Mo", "Mo", "Mo", "Mo", "Mo", "Mo", "Mo", "Mo", "Mo", "Mo", "Mo", "Mo", "Mo", "Mo", "Mo"], "cartesian_positions_angstrom": [[1.29, 3.456, -16.315], [-0.931, 8.238, -16.293], [1.32, 6.685, -16.278], [-0.993, 5.046, -16.278], [-3.219, 6.666, -16.271], [-0.949, 1.857, -16.246], [-5.455, 5.043, -16.254], [3.569, 5.053, -16.252], [-3.215, 3.459, -16.183], [1.302, 5.056, -14.243], [3.574, 3.406, -14.16], [-0.936, 6.585, -14.143], [1.311, 1.934, -14.107], [5.804, 4.939, -14.1], [-0.93, 3.378, -14.009], [3.569, 6.6, -13.988], [1.237, 8.253, -13.95], [-3.272, 5.063, -13.952], [-0.226, 4.987, -12.539], [-1.472, 1.597, -12.064], [1.521, 3.748, -12.058], [1.878, 6.365, -12.046], [0.048, 9.542, -11.988], [-1.769, 6.043, -11.811], [-3.338, 4.723, -11.751], [-5.02, 5.878, -11.743], [-0.036, 8.41, -10.232], [3.376, 3.645, -10.185], [1.683, 7.235, -10.166], [-1.65, 2.397, -10.143], [-1.716, 7.234, -10.132], [-3.346, 3.564, -10.12], [0.03, 3.573, -10.024], [1.728, 2.403, -10.021], [1.692, 5.999, -8.491], [-0.001, 9.558, -8.486], [3.372, 4.801, -8.477], [5.084, 5.963, -8.479], [-1.694, 6.004, -8.454], [-3.358, 4.777, -8.437], [0.008, 4.823, -8.418], [-5.063, 5.938, -8.422], [1.696, 7.183, -6.783], [-1.683, 2.388, -6.78], [0.002, 8.375, -6.78], [3.382, 3.601, -6.776], [1.695, 2.393, -6.76], [-1.696, 7.188, -6.764], [-3.374, 3.584, -6.756], [0.003, 3.596, -6.752], [-3.381, 4.784, -5.072], [1.694, 5.986, -5.083], [0.003, -0.003, -5.083], [-1.693, 5.988, -5.075], [-0.001, 4.789, -5.066], [-1.688, 1.195, -5.082], [3.384, 4.786, -5.08], [-5.074, 5.982, -5.072], [-1.692, 7.18, -3.384], [-3.384, 3.59, -3.384], [1.692, 2.393, -3.384], [0.0, 8.376, -3.384], [1.692, 7.18, -3.384], [0.0, 3.59, -3.384], [-1.692, 2.393, -3.384], [3.384, 3.59, -3.384], [-6.769, 4.786, -1.692], [-1.692, 5.983, -1.692], [3.384, 4.786, -1.692], [-5.077, 5.983, -1.692], [-3.384, 4.786, -1.692], [1.692, 5.983, -1.692], [0.0, 4.786, -1.692], [-1.692, 1.197, -1.692], [1.692, 2.393, 0.0], [0.0, 8.376, 0.0], [-1.692, 2.393, 0.0], [3.384, 3.59, 0.0], [-1.692, 7.18, 0.0], [-3.384, 3.59, 0.0], [1.692, 7.18, 0.0], [0.0, 3.59, 0.0], [3.384, 4.786, 1.692], [-5.077, 5.983, 1.692], [0.0, 4.786, 1.692], [-1.692, 1.197, 1.692], [-6.769, 4.786, 1.692], [-1.692, 5.983, 1.692], [-3.384, 4.786, 1.692], [1.692, 5.983, 1.692], [-1.692, 2.393, 3.384], [3.384, 3.59, 3.384], [1.692, 7.18, 3.384], [0.0, 3.59, 3.384], [1.692, 2.393, 3.384], [0.0, 8.376, 3.384], [-1.692, 7.18, 3.384], [-3.384, 3.59, 3.384], [-0.004, 4.787, 5.067], [-1.692, 1.192, 5.081], [-3.384, 4.782, 5.072], [1.69, 5.985, 5.083], [3.38, 4.784, 5.08], [-5.077, 5.98, 5.072], [-0.0, -0.005, 5.084], [-1.696, 5.986, 5.075], [-0.004, 3.592, 6.752], [-3.38, 3.581, 6.757], [1.689, 2.39, 6.759], [-1.703, 7.184, 6.764], [3.376, 3.597, 6.776], [-0.005, 8.372, 6.781], [-1.689, 2.384, 6.779], [1.689, 7.18, 6.784], [-5.071, 5.933, 8.421], [-0.002, 4.818, 8.419], [-3.367, 4.772, 8.438], [-1.703, 5.999, 8.454], [5.075, 5.958, 8.477], [3.363, 4.796, 8.476], [-0.011, 9.554, 8.486], [1.683, 5.995, 8.491], [1.716, 2.395, 10.022], [0.018, 3.565, 10.022], [-3.356, 3.558, 10.12], [-1.729, 7.229, 10.132], [-1.661, 2.389, 10.145], [1.672, 7.231, 10.167], [3.362, 3.638, 10.184], [-0.048, 8.405, 10.231], [-5.033, 5.868, 11.749], [-3.346, 4.722, 11.75], [-1.78, 6.041, 11.816], [0.035, 9.532, 11.988], [1.866, 6.357, 12.048], [1.505, 3.739, 12.056], [-1.491, 1.585, 12.065], [-0.235, 4.984, 12.538], [-3.282, 5.057, 13.949], [1.224, 8.25, 13.95], [3.557, 6.596, 13.995], [-0.94, 3.372, 14.012], [5.795, 4.935, 14.102], [1.3, 1.933, 14.113], [-0.941, 6.58, 14.147], [3.565, 3.403, 14.165], [1.291, 5.049, 14.245], [-3.224, 3.459, 16.187], [3.56, 5.051, 16.256], [-5.466, 5.043, 16.254], [-0.961, 1.855, 16.249], [-3.227, 6.665, 16.271], [-1.004, 5.044, 16.28], [1.31, 6.683, 16.281], [-0.94, 8.236, 16.297], [1.279, 3.455, 16.318], [3.557, 6.647, 18.487], [5.805, 5.045, 18.488], [1.309, 8.24, 18.481], [1.292, 5.055, 18.497], [3.547, 3.445, 18.494], [-0.968, 6.635, 18.497], [-0.979, 3.448, 18.495], [1.292, 1.844, 18.502], [-3.224, 5.041, 18.493], [3.546, 5.04, 20.709], [-0.965, 8.232, 20.715], [1.276, 6.639, 20.719], [1.29, 3.453, 20.725], [-3.203, 6.646, 20.727], [-0.956, 5.052, 20.728], [-0.963, 1.851, 20.716], [-5.48, 5.042, 20.72], [-3.222, 3.46, 20.711]]}, "structure_relaxed_in_r2scan": {"lattice_angstrom": [[6.769, 4.786, 0.0], [-6.769, 4.786, 0.0], [2.247, 3.198, 39.143]], "species": ["Mo", "Mo", "Mo", "Mo", "Mo", "Mo", "Mo", "Mo", "Mo", "Mo", "Mo", "Mo", "Mo", "Mo", "Mo", "Mo", "Mo", "Mo", "B", "As", "Mo", "As", "B", "As", "B", "As", "As", "As", "B", "B", "B", "As", "As", "B", "As", "B", "B", "As", "As", "B", "B", "As", "B", "B", "As", "As", "B", "B", "As", "As", "B", "As", "B", "As", "B", "As", "B", "As", "B", "As", "B", "As", "B", "As", "B", "As", "B", "As", "B", "As", "B", "As", "B", "As", "B", "As", "B", "As", "B", "As", "B", "As", "B", "As", "B", "As", "B", "As", "B", "As", "B", "As", "B", "As", "B", "As", "B", "As", "B", "As", "B", "As", "B", "As", "B", "As", "As", "As", "B", "B", "As", "As", "B", "B", "As", "B", "B", "As", "As", "B", "B", "As", "B", "As", "As", "B", "B", "B", "As", "As", "As", "B", "As", "B", "As", "Mo", "As", "B", "Mo", "Mo", "Mo", "Mo", "Mo", "Mo", "Mo", "Mo", "Mo", "Mo", "Mo", "Mo", "Mo", "Mo", "Mo", "Mo", "Mo", "Mo", "Mo", "Mo", "Mo", "Mo", "Mo", "Mo", "Mo", "Mo", "Mo", "Mo", "Mo", "Mo", "Mo", "Mo", "Mo", "Mo", "Mo", "Mo"], "cartesian_positions_angstrom": [[1.28, 3.463, -16.318], [-0.908, 8.249, -16.306], [1.326, 6.687, -16.301], [-0.979, 5.075, -16.283], [-3.203, 6.669, -16.269], [-0.956, 1.863, -16.238], [-5.446, 5.068, -16.246], [3.587, 5.056, -16.28], [-3.2, 3.457, -16.184], [1.338, 5.085, -14.273], [3.6, 3.408, -14.178], [-0.919, 6.598, -14.157], [1.316, 1.975, -14.113], [5.797, 4.932, -14.113], [-0.93, 3.42, -13.998], [3.551, 6.573, -13.97], [1.264, 8.319, -13.95], [-3.256, 5.066, -13.95], [-0.167, 5.028, -12.518], [-1.478, 1.619, -12.079], [1.526, 3.781, -12.06], [1.767, 6.452, -12.076], [0.094, 9.512, -12.023], [-1.751, 6.029, -11.813], [-3.344, 4.697, -11.785], [-5.01, 5.898, -11.763], [-0.046, 8.419, -10.224], [3.372, 3.658, -10.189], [1.664, 7.244, -10.152], [-1.656, 2.39, -10.133], [-1.73, 7.225, -10.131], [-3.354, 3.568, -10.124], [0.027, 3.554, -10.012], [1.721, 2.4, -10.017], [1.683, 6.0, -8.482], [-0.015, 9.566, -8.479], [3.364, 4.798, -8.468], [5.071, 5.964, -8.468], [-1.698, 5.999, -8.454], [-3.363, 4.773, -8.434], [0.0, 4.818, -8.418], [-5.064, 5.936, -8.423], [1.689, 7.185, -6.776], [-1.691, 2.39, -6.77], [-0.006, 8.374, -6.779], [3.373, 3.595, -6.773], [1.689, 2.391, -6.756], [-1.702, 7.188, -6.763], [-3.38, 3.581, -6.754], [-0.002, 3.594, -6.75], [-3.384, 4.786, -5.071], [1.688, 5.983, -5.08], [-0.002, -0.003, -5.081], [-1.696, 5.986, -5.074], [-0.004, 4.786, -5.065], [-1.694, 1.192, -5.078], [3.378, 4.785, -5.078], [-5.078, 5.979, -5.071], [-1.692, 7.18, -3.384], [-3.384, 3.59, -3.384], [1.692, 2.393, -3.384], [0.0, 8.376, -3.384], [1.692, 7.18, -3.384], [0.0, 3.59, -3.384], [-1.692, 2.393, -3.384], [3.384, 3.59, -3.384], [-6.769, 4.786, -1.692], [-1.692, 5.983, -1.692], [3.384, 4.786, -1.692], [-5.077, 5.983, -1.692], [-3.384, 4.786, -1.692], [1.692, 5.983, -1.692], [0.0, 4.786, -1.692], [-1.692, 1.197, -1.692], [1.692, 2.393, 0.0], [0.0, 8.376, 0.0], [-1.692, 2.393, 0.0], [3.384, 3.59, 0.0], [-1.692, 7.18, 0.0], [-3.384, 3.59, 0.0], [1.692, 7.18, 0.0], [0.0, 3.59, 0.0], [3.384, 4.786, 1.692], [-5.077, 5.983, 1.692], [0.0, 4.786, 1.692], [-1.692, 1.197, 1.692], [-6.769, 4.786, 1.692], [-1.692, 5.983, 1.692], [-3.384, 4.786, 1.692], [1.692, 5.983, 1.692], [-1.692, 2.393, 3.384], [3.384, 3.59, 3.384], [1.692, 7.18, 3.384], [0.0, 3.59, 3.384], [1.692, 2.393, 3.384], [0.0, 8.376, 3.384], [-1.692, 7.18, 3.384], [-3.384, 3.59, 3.384], [-0.003, 4.788, 5.063], [-1.692, 1.192, 5.079], [-3.383, 4.786, 5.07], [1.69, 5.984, 5.08], [3.38, 4.786, 5.076], [-5.076, 5.979, 5.071], [-0.001, -0.003, 5.081], [-1.695, 5.986, 5.074], [0.001, 3.596, 6.749], [-3.376, 3.581, 6.754], [1.691, 2.392, 6.756], [-1.7, 7.189, 6.761], [3.375, 3.596, 6.772], [-0.003, 8.374, 6.779], [-1.687, 2.391, 6.77], [1.692, 7.186, 6.776], [-5.062, 5.936, 8.422], [0.003, 4.819, 8.415], [-3.36, 4.775, 8.431], [-1.696, 6.0, 8.451], [5.072, 5.964, 8.466], [3.365, 4.799, 8.467], [-0.013, 9.567, 8.478], [1.684, 6.001, 8.482], [1.723, 2.401, 10.015], [0.028, 3.554, 10.008], [-3.354, 3.567, 10.119], [-1.732, 7.225, 10.127], [-1.655, 2.39, 10.131], [1.663, 7.245, 10.151], [3.371, 3.659, 10.189], [-0.047, 8.417, 10.221], [-5.014, 5.894, 11.763], [-3.346, 4.694, 11.78], [-1.753, 6.025, 11.806], [0.091, 9.505, 12.022], [1.769, 6.448, 12.071], [1.523, 3.78, 12.059], [-1.477, 1.62, 12.077], [-0.173, 5.027, 12.514], [-3.267, 5.075, 13.938], [1.252, 8.319, 13.945], [3.545, 6.58, 13.967], [-0.944, 3.418, 13.998], [5.782, 4.93, 14.111], [1.305, 1.976, 14.108], [-0.929, 6.598, 14.148], [3.591, 3.412, 14.167], [1.323, 5.088, 14.269], [-3.212, 3.462, 16.18], [3.573, 5.065, 16.277], [-5.46, 5.071, 16.238], [-0.965, 1.872, 16.237], [-3.21, 6.676, 16.262], [-0.999, 5.078, 16.28], [1.32, 6.692, 16.292], [-0.922, 8.251, 16.303], [1.276, 3.472, 16.311], [3.564, 6.672, 18.458], [5.816, 5.06, 18.462], [1.318, 8.267, 18.456], [1.295, 5.081, 18.475], [3.549, 3.48, 18.471], [-0.96, 6.653, 18.481], [-0.966, 3.459, 18.46], [1.301, 1.864, 18.474], [-3.222, 5.065, 18.461], [3.554, 5.059, 20.666], [-0.955, 8.253, 20.674], [1.282, 6.657, 20.678], [1.306, 3.47, 20.683], [-3.191, 6.669, 20.681], [-0.953, 5.074, 20.683], [-0.958, 1.885, 20.671], [-5.479, 5.065, 20.664], [-3.211, 3.482, 20.654]]}}], "notes_on_the_results": {"notes": ["in cell 1 the two interfaces together are rich in the semiconductor's anions, as the search could choose among a face's endings and add atoms; a real contact with fewer to draw on could have another barrier"]}, "run_times": ["structure search with the learned potential PET-MAD, 3 runs (113 to 174 atoms): 518 to 758 s each on 16 vCPUs (AMD EPYC).", "r²SCAN relaxation in our DFT code, 2 runs (164 to 174 atoms): 241 to 430 s each on 16 vCPUs (AMD EPYC, Intel Xeon).", "r²SCAN single point in our DFT code (164 atoms): 1,728 s on 16 vCPUs (Intel Xeon).", "r²SCAN single point in our DFT code (174 atoms): 296 s on 16 vCPUs (Intel Xeon)."]}